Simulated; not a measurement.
{"formula": "Y3Cu11Si4", "space_group": "P6_3/mmc", "property": "electric field gradients and quadrupole couplings", "method": {"name": "r²SCAN", "program": "dft", "known_error": "In our tests on 74 crystals, 83 quadrupole couplings of various elements lay typically 10% from the measured ones, and within 25% four times in five, though small ones can be far off."}, "notes": ["The gradients are for atoms at rest. Vzz is the tensor's principal value of largest size. A coupling is the size of eQVzz/h, for the isotope's tabulated quadrupole moment Q (Stone, IAEA, INDC(NDS)-0833, 2021). A site's number counts its element's sites in the structure's order."], "caution": "Some of these results are doubtful; see the notes after them.", "values": {"sites": {"Y": {"Vzz_1e21_V_per_m2": -1.81, "asymmetry": 0.65}, "Cu1": {"Vzz_1e21_V_per_m2": -2.07, "asymmetry": 0.0, "Vzz_axis": "along c", "isotope": "63Cu", "quadrupole_coupling_size_MHz": 11.0, "highest_NQR_line_MHz": 5.5}, "Cu2": {"Vzz_1e21_V_per_m2": 2.7, "asymmetry": 0.96, "Vzz_axis": "at right angles to c", "isotope": "63Cu", "quadrupole_coupling_size_MHz": 14.3, "highest_NQR_line_MHz": 8.19}, "Cu3": {"Vzz_1e21_V_per_m2": -0.72, "asymmetry": 0.64, "Vzz_axis": "at 88° to its shortest bond (to Si)", "isotope": "63Cu", "quadrupole_coupling_size_MHz": 3.84, "highest_NQR_line_MHz": 2.04}, "Si1": {"Vzz_1e21_V_per_m2": 5.02, "asymmetry": 0.0}, "Si2": {"Vzz_1e21_V_per_m2": -3.37, "asymmetry": 0.68}}}, "structure": {"cell": {"a": 8.376, "c": 8.556}, "sites": [["Y", "6h", 0.1983, 0.3966, 0.25], ["Cu", "4f", "1/3", "2/3", 0.5118], ["Cu", "6h", 0.5665, 0.133, 0.25], ["Cu", "12k", 0.1509, 0.3018, 0.5912], ["Si", "2b", 0, 0, 0.25], ["Si", "6g", 0.5, 0, 0]], "relaxed_in": "r²SCAN", "starting_structure": "a calculated one from the Materials Cloud three-dimensional crystals database, as copied in the data set Massive Atomic Diversity"}, "ground_state": {"method": "r²SCAN", "program": "dft", "energy_above_hull_meV_per_atom": 89, "magnetic_order": "none"}, "notes_on_the_results": {"notes": ["At Cu3, a coarser mesh of k-points changes the gradient by 10%.", "By Löwdin's projections, Cu1's d orbitals hold 9.70 electrons, and dxy + dx²−y² − (dxz + dyz)/2 − dz² is −0.01, with z along the axis of Vzz; Cu2's d orbitals hold 9.74 electrons, and dxy + dx²−y² − (dxz + dyz)/2 − dz² is −0.04, with z along the axis of Vzz; Cu3's d orbitals hold 9.73 electrons, and dxy + dx²−y² − (dxz + dyz)/2 − dz² is −0.03, with z along the axis of Vzz. These counts move charge from anions to cations, so they compare only between sites with like neighbours, and to about 0.03 electron. A positive imbalance makes Vzz more positive, but uneven p orbitals, which aren't counted, often outweigh it.", "At Y, Si1 and Si2, a coarser mesh of k-points may change the gradient by up to a quarter, or by 0.04 × 10²¹ V/m² where it is small.", "Where the asymmetry is near 1, Vzz's sign and axis say little."]}, "run_times": {"this_property": ["r²SCAN single point with electric field gradients, 2 runs (36 atoms): 21 s (5×5×5 k-mesh) and 39 s (6×6×6 k-mesh) on 16 vCPUs.", "r²SCAN single point (36 atoms, 6×6×6 k-mesh): 55 s on 16 vCPUs (AMD EPYC).", "Together these used 31 vCPU-minutes."]}}